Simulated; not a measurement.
{"formula": "MnSc2S4", "space_group": "C2/m", "property": "altermagnetism and spin splitting", "method": {"name": "r²SCAN", "program": "dft", "known_error": "Its classing of a given order agreed with a second analysis for all 137 antiferromagnets in our tests, so it is as sure as the calculated order and structure."}, "notes": ["These values belong to the calculated collinear order, which may well not be the real one, and another order would have others.", "The remaining notes are on the crystal's structure and ground state.", "A non-collinear magnetic order, of which none was calculated, may be lower.", "r²SCAN can choose the wrong magnetic order, or give one to a crystal that really has none."], "caution": "The crystal's structure or ground state is in some doubt; see the notes after the results.", "structure": {"cell": {"a": 13.565, "b": 3.679, "c": 6.418, "beta": 117.73}, "sites": [["Mn", "2a", 0, 0, 0], ["Sc", "4i", 0.2681, 0, 0.2779], ["S", "4i", 0.1241, 0, 0.4402], ["S", "4i", 0.3662, 0, 0.0175]], "relaxed_in": "r²SCAN", "starting_structure": "a calculated one from the Alexandria database"}, "values": {"is_altermagnet": false, "largest_spin_moment_within_a_sphere_μB": 4.3}, "measured": ["Measured on MnSc2S4 (cubic spinel, Fd-3m): ordered moment 5.27 μB (single crystal, for Mn, 1.38 K, single-crystal neutron diffraction refinement)."], "ground_state": {"method": "r²SCAN", "program": "dft", "energy_above_hull_meV_per_atom": 35, "magnetic_order": "antiferromagnetic"}, "notes_on_the_results": {"notes": ["In the calculated order, spins are parallel out to 6.42 Å, and opposed in all of the Mn–Mn pairs at 7.03 Å and in all at 7.08 Å. The real crystal's pattern can be another.", "It isn't an altermagnet, since a translation takes one spin's atoms to the other's, which makes the two spins' bands the same at every k-point. None of the orders that were searched is one.", "The remaining notes are on the crystal's structure and ground state.", "The crystal lies 35 meV per atom above another structure of this formula, a measured one (COD 1532031) in space group Fd-3m.", "Without a U, the gap in r²SCAN of a compound with moments on an open d shell can be several times too narrow."]}}